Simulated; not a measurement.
{"formula": "K2Ag2US4", "space_group": "C2/m", "property": "orbital make-up of the electronic states", "method": {"name": "r²SCAN, with Löwdin's projections of the states", "program": "our DFT code", "known_error": "In our tests on 61 crystals, our DFT code and VASP agreed within 0.05 eV on a centre and 1 point on a share nine times in ten, but another choice of orbitals often changes a share by 10 to 60% of itself, and typically moves a centre by 0.1 eV, or by 0.3 for an early metal's d and 0.7 for a metal's p."}, "notes": ["Our DFT code projects the states on free atoms' orbitals, made orthogonal by Löwdin's method, and our own script averages over energy, so counts and shares are approximate.", "A shell's centre is the mean energy of the middle 80% of its filled states, over all its element's atoms, and its marks are the means around their 10% and 90% points. Its count includes its share of the bonds, so a formally empty shell has one too.", "Energies are from the valence-band top, and states are counted down to −12 eV, or −17 for K 3p, U 6d and S 3p. A shell may have gaps between its marks, so its centre is a mean and needn't be a level. Weight in a distant band can pull a mark far out, and the centre too.", "In reality the 5f states of U are much changed by spin–orbit coupling and by correlation, which are left out, so their figures are only a rough guide.", "The shares of the highest filled and the lowest empty state are means over any states that are degenerate with them. Those within 0.3 eV can differ, since a flatter band nearby can outweigh that state.", "The rest of the states lies in shells that aren't named, such as most elements' outer s, or in no orbital, as between the atoms. Most metals' empty p shells aren't projected on, so their neighbours' counts and shares take in part of that weight.", "The d shell of U is wide enough to take in part of the neighbours' states, so its weight in the filled states can be too high.", "The remaining notes are on the crystal's structure and ground state.", "A partly filled 5f shell has several states in r²SCAN, and a calculation can end in one that is up to 0.1 eV per atom above the lowest, with another gap and another ranking of the magnetic orders.", "The ground state's moments on uranium are the spins alone, without the orbital moments that spin–orbit coupling brings. The real moments on uranium, and their order, may be quite different, or they may vanish.", "r²SCAN puts the filled 5f levels of uranium too high and the empty ones too low, so the real gap may be much wider than r²SCAN's.", "With spin–orbit coupling a gap in r²SCAN is usually too narrow, so it needn't be nearer the real one than the gap without.", "r²SCAN can choose the wrong magnetic order, or give one to a crystal that really has none."], "caution": "The crystal's structure or ground state is in some doubt; see the notes after the results.", "structure": {"cell": {"a": 14.337, "b": 4.156, "c": 9.178, "beta": 127.07}, "sites": [["K", "4i", 0.3671, 0, 0.2857], ["Ag", "4i", 0.3131, 0, 0.6283], ["U", "2a", 0, 0, 0], ["S", "4i", 0.0739, 0, 0.3569], ["S", "4i", 0.3526, 0, 0.9349]], "relaxed_in": "r²SCAN", "starting_structure": "a calculated one, made by putting other elements into a structure from the Materials Project or the Crystallography Open Database and relaxing it with the learned potential PET-OMat"}, "values": {"filled_shells": {"K 3p": {"electrons_per_atom": 6.0, "centre_eV": -14.46, "lower_mark_eV": -14.6, "upper_mark_eV": -14.2}, "Ag 4d": {"electrons_per_atom": 9.8, "centre_eV": -4.39, "lower_mark_eV": -5.4, "upper_mark_eV": -2.3}, "U 6d": {"electrons_per_atom": 2.4, "centre_eV": null, "lower_mark_eV": null, "upper_mark_eV": -2.3}, "U 5f": {"electrons_per_atom": 2.9, "centre_eV": -0.95, "lower_mark_eV": -2.6, "upper_mark_eV": -0.2}, "S 3p": {"electrons_per_atom": 4.8, "centre_eV": -3.09, "lower_mark_eV": -5.1, "upper_mark_eV": -1.5}}, "shares_within_0.3_eV_of_the_valence_band_top_percent": {"U 5f": 81, "S 3p": 13, "U 6d": 3, "Ag 4d": 1, "the rest": 2}, "shares_within_0.3_eV_of_the_conduction_band_bottom_percent": {"U 5f": 84, "S 3p": 10, "Ag 4d": 1, "U 6d": 1, "the rest": 4}, "shares_of_the_highest_filled_state_percent": {"U 5f": 77, "S 3p": 19, "Ag 4d": 2, "the rest": 1}, "shares_of_the_lowest_empty_state_percent": {"U 5f": 87, "S 3p": 8, "the rest": 5}, "other_spins_edge_below_the_valence_band_top_eV": 0.8, "other_spins_edge_above_the_conduction_band_bottom_eV": 0.76, "top_and_bottom_have_opposite_spins": false}, "ground_state": {"method": "r²SCAN", "program": "our DFT code", "energy_above_hull_meV_per_atom": 0, "magnetic_order": "ferromagnetic", "kind_of_order_is_decided_in_this_method": false}, "notes_on_the_results": {"notes": ["Part of U 6d lies far down, among the s bands, which pull its lower mark down to −13.0 eV, and can pull its centre too, which comes out at −5.03 eV, so neither is given as a value.", "The highest energy at which K 3p holds most of the states is −14.28 eV, and the next band begins 0.70 eV above that.", "The remaining notes are on the crystal's structure and ground state.", "The magnetic order is undecided, since the states that were compared may fill their orbitals differently."]}, "run_times": {"this_property": ["Our DFT code, r²SCAN single point with density of states (9 atoms, 8×8×8 k-mesh, 15×15×15 k-mesh for the density of states, spin-polarised): 10 min on 16 vCPUs (Intel Xeon)."]}}